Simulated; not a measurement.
{"formula": "YScPdPt", "space_group": "F-43m", "property": "relaxed structure and formation energy", "method": {"name": "r²SCAN", "program": "our DFT code", "known_error": "On alloys and other crystals with few anions or none in our tests, it missed measured formation enthalpies by 0.05 eV per atom and volumes by 1.5% on average. Its competing phases and elements may have used any of our builds. Put on one zero, their energies agreed within 0.13 meV per atom in nine of ten, but about one magnetic run in fifty ended in another state."}, "notes": ["A learned potential took the relaxation's first steps, and DFT finished it. No distortion of lower symmetry was looked for, except any that an order of spins or orbitals brings, so the crystal may be unstable against one.", "The values with spin–orbit coupling rest on a further run, with no atom moved. All the others leave it out. In our tests on six compounds, our DFT code and VASP differed by 0.01 eV per atom on average in the coupling's effect on the formation energy.", "The hull is built from a list of measured and predicted phases of these elements, in the same method. Most of those were relaxed by a learned potential and then loosely by DFT, which in a few left the potential's cell as it was.", "In our tests the cohesive energies of 22 transition metals missed by 0.4 eV per atom on average, and a compound carries its elements' errors in proportion.", "The states at the Fermi level are averaged over about 0.1 eV.", "Our list of phases has no other structure of this formula, so none was compared."], "structure": {"cell": {"a": 6.786}, "sites": [["Y", "4a", 0, 0, 0], ["Sc", "4b", 0.5, 0.5, 0.5], ["Pd", "4c", 0.25, 0.25, 0.25], ["Pt", "4d", 0.75, 0.75, 0.75]], "relaxed_in": "r²SCAN", "before_relaxation": {"source": "a calculated one from the Alexandria database", "space_group": "F-43m", "cell": {"a": 6.827}, "sites": [["Y", "4a", 0, 0, 0], ["Sc", "4b", 0.5, 0.5, 0.5], ["Pd", "4c", 0.25, 0.25, 0.25], ["Pt", "4d", 0.75, 0.75, 0.75]]}}, "values": {"formation_energy_eV_per_atom": -1.081, "energy_above_hull_meV_per_atom": 60, "cohesive_energy_eV_per_atom": 5.56, "band_gap_eV": 0.0, "states_at_fermi_level_per_eV_per_atom": 0.57, "unenhanced_sommerfeld_coefficient_mJ_per_K2_per_mol_of_atoms": 1.35, "density_g_per_cm3": 9.25, "volume_Å3_per_atom": 19.53, "magnetic_order": "none", "formation_energy_with_spin_orbit_eV_per_atom": -1.067, "band_gap_with_spin_orbit_eV": 0.0, "states_at_fermi_level_with_spin_orbit_per_eV_per_atom": 0.54, "dimensions_of_bonding": 3, "is_polar": false, "nearest_neighbours_Å": {"Sc–Pd": 2.94, "Y–Pd": 2.94, "Y–Pt": 2.94}, "neighbours": {"Y": "4 Pd at 2.94 Å, 4 Pt at 2.94 Å and 6 Sc at 3.39 Å", "Sc": "4 Pd at 2.94 Å, 4 Pt at 2.94 Å and 6 Y at 3.39 Å", "Pd": "4 Sc at 2.94 Å, 4 Y at 2.94 Å and 6 Pt at 3.39 Å", "Pt": "4 Y at 2.94 Å, 4 Sc at 2.94 Å and 6 Pd at 3.39 Å"}, "lowest_mixture_of_other_formulas": [{"formula": "Sc2PdPt", "space_group": "Fm-3m", "share_of_atoms": 0.5, "formation_energy_eV_per_atom": -1.134, "structure_is_from": "the Materials Project"}, {"formula": "Y2PdPt", "space_group": "Pmc2_1", "share_of_atoms": 0.5, "formation_energy_eV_per_atom": -1.147, "structure_is_by_analogy": true}], "energy_above_that_mixture_meV_per_atom": 60}, "notes_on_the_results": {"notes": ["The formation energy is relative to hcp Y (ferromagnetic in r²SCAN, unlike the real metal; the moments lower that metal by about 40 meV per Y atom), hcp Sc (ferromagnetic in r²SCAN, unlike the real metal; the moments lower that metal by about 40 meV per Sc atom), fcc Pd (ferromagnetic in r²SCAN, unlike the real metal; the moments lower that metal by about 10 meV per Pd atom) and fcc Pt.", "No lower state came from starting with parallel or opposed spins."]}, "run_times": {"relaxation_and_ground_state": ["The learned potential PET-MAD, first guess at the structure, which DFT may not use (4 atoms): 12 s on 4 vCPUs (AMD EPYC).", "Our DFT code, r²SCAN single point, 8 runs: from 6 s (4 atoms, 432 k-points, light settings) to 26 s (8 atoms, 256 k-points, spin-polarised, light settings) on 4 vCPUs (Intel Xeon), summing to 1.7 min.", "Our DFT code, r²SCAN relaxation, 2 runs (4 atoms): 9 s (8×8×8 k-mesh, 2 steps) and 24 s (14×14×14 k-mesh, 4 steps) on 4 vCPUs (Intel Xeon).", "Our DFT code, r²SCAN single point with band energies (4 atoms, 8×8×8 k-mesh, bands at 108 k-points): 13 s on 4 vCPUs (Intel Xeon).", "Our DFT code, r²SCAN single point with density of states (4 atoms, 12×12×12 k-mesh): 17 s on 4 vCPUs (Intel Xeon).", "Our DFT code, r²SCAN+SOC single point with density of states (4 atoms, 12×12×12 k-mesh): 12 s on 16 vCPUs (Intel Xeon).", "Together these used 15 vCPU-minutes."]}}